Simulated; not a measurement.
{"what": "Decomposition of Al(MeCp)Cl2 in the gas", "formula": "AlC6H7Cl2", "abbreviations": {"MeCp": "methylcyclopentadienyl, C6H7"}, "about": "The first step by which one uncharged molecule falls into two, in the gas, which competes with atomic layer deposition. Routes of several steps, chains of radicals, reactions between molecules and those on surfaces weren't searched, and any of them can be far faster. The molecule is a precursor, a co-reactant or a possible by-product of a cycle that deposits a conductor, and may never have been made. Formulas show which atoms are joined, and no multiple bonds.", "method": {"program": "The DFT code, in Gaussian basis sets, with all electrons and scalar relativity (X2C), but for the values that are marked as in plane waves.", "search": "The learned potential OrbMol-v2 searched each species' shapes, conformers and spins. It also ranked the breaking of every bond outside a ring, and the usual eliminations, in which an atom or group moves through a ring of up to six to another that then leaves. It sought the saddles of up to six with low products. DFT followed the loss of each ligand from a metal, and what the potential found likeliest of the rest. Retro-ene steps, those that break two bonds of a ring, and most within one alkyl group weren't searched.", "structures": "The lowest few forms of each low spin, and the saddles, were relaxed in PBE0-D3(BJ), which also gave the harmonic vibrations. That used x2c-TZVPPall on C and H, and the energies' basis on other atoms.", "energies": "Single points on those structures, each with a search for lower electronic states, in x2c-TZVPPall (quadruple zeta from K on) with added diffuse functions, and with no counterpoise correction. Open shells are unrestricted, and so is a singlet where that lowers it. Each species has the spin that is lowest in ωB97M-V, which is the main method, and a saddle has the molecule's. ωB97M(2) is a double hybrid, which can fail badly for a partly filled d shell.", "CCSD(T)": "On restricted Hartree–Fock orbitals, in x2c-TZVPPall, plus MP2's change on going to x2c-QZVPPall with added diffuse functions. Hf to Hg instead have cc-pwCVTZ-PP and cc-pwCVQZ-PP, with core potentials. The valence is correlated, with any shells just under it. It isn't extrapolated to a complete basis.", "plane_waves": "Four functionals that are used on metals' surfaces are shown for comparison, and enter no rate. They are PAW single points on the same structures and spins, with 10 Å or more between periodic images, and cutoffs centred on 510 or 570 eV. RPBE has no dispersion, and optB88-vdW is close kin to rev-vdW-DF2, so their agreement shows little.", "thermal_terms": "An ideal gas of rigid rotors with unscaled harmonic vibrations, in one conformer. The entropy of modes under about 100 cm⁻¹ is damped by Grimme's formula. All the methods share these terms, and the spin–orbit shift.", "charges_and_bond_orders": "Intrinsic charges come from the DFT code's own form of intrinsic atomic orbitals, and bond orders are Wiberg–Mayer indices in similar orbitals.", "rates": "A channel with a saddle has transition-state theory's rate, with no tunnelling. One without is a rough ceiling, as no path was calculated: the equilibrium constant, times the rate at which its products would rejoin at every collision of hard spheres 5 Å across. That ceiling and kT/h cap every channel. A barrier to rejoining, a change of spin or the need to line up can make the real rate lower by powers of ten. Each is then slowed to 100 Pa of N2 by Lindemann and Hinshelwood's formula, with strong collisions and harmonic states. They're forward rates alone, and an error of 10 kJ/mol changes one 8-fold at 300 °C. The shared entropies' error can be tenfold too, and isn't in the spread."}, "check_against_measurements": "A check on 9 measured activation energies (of β-hydride elimination from alkyls of B, Al and Ga, and of the decay of SiH4, Si2H6 and GeH4) missed its marks, as only 5 gave a saddle in PBE0. With ωB97M-V added for such saddles, 9 of the same cases give one, and ωB97M-V is off by a mean of 10 kJ/mol (6.3%), and most on Si2H6, whose saddle lies under its products. Its changes between like molecules are 83% off, and too few are clear for a verdict. On 36 measured main-group bond enthalpies (nearly all to H, halogens or alkyls, and none of them to Ga or In), ωB97M-V is off by a mean of 10 kJ/mol (3.1%), and passes the marks that were set beforehand. Those had too few cases like this molecule's fastest channel to check it. Against 5 measured rates of silanes' and aluminium alkyls' eliminations at high pressure, the rates were off by a mean factor of 18.1 in ωB97M-V, 19.8 in PBE0-D3(BJ) and 86.0 in r²SCAN-D4. As free-energy barriers, in ωB97M-V, 8 differences between them of over 0.2 eV (0.68 on average) were 29% off, and 100% had the right sign. So ωB97M-V missed our pass mark (tenfold, with differences under 50% off and 85% right in sign). No transition metal's rate was checked, nor the slowing at low pressure.", "searched": {"starts_of_the_molecule": 28, "channels_ranked_by_the_learned_potential": 16, "saddles_sought": 1, "saddles_that_it_found": 1}, "channels": [{"reaction": "Al(MeCp)Cl2 → AlHCl2 + cyclo[C(CH2)CHCHCHCH]", "how": "H moves from C to Al, in a form in which a ligand has partly or wholly let go of the metal", "products_less_the_molecule": {"enthalpy_at_298_K_kJ_per_mol": {"ωB97M-V": 210.9, "PBE0-D3(BJ)": 222.0, "r²SCAN-D4": 211.3, "ωB97M(2)": 204.5, "CCSD(T)": 190.7}, "agreement": "They agree on its sign, and span 31 kJ/mol, or 15% of ωB97M-V's.", "the_same_in_plane_waves": {"rev-vdW-DF2": 181.4, "r²SCAN+rVV10": 214.7, "optB88-vdW": 173.3, "RPBE": 147.8}, "PBE0-D3(BJ)_entropy_at_298_K_and_1_bar_J_per_mol_K": 166}, "saddle": {"notes": "It's the lowest of 16 tries with the learned potential, refined in PBE0-D3(BJ). It was followed downhill to both sides in PBE0-D3(BJ). At the saddle these bonds of the molecule are already open: Al–C (3.20 Å), Al–C (3.54 Å), Al–C (3.07 Å). So it may join an isomer of the molecule to a complex of the products. The opening's own barrier wasn't calculated, which makes the rate a ceiling for this route, and another molecule's saddle may be of another kind.", "over_the_molecule": {"enthalpy_at_298_K_kJ_per_mol": {"ωB97M-V": 222.3, "PBE0-D3(BJ)": 210.0, "r²SCAN-D4": 193.2, "ωB97M(2)": 217.5, "CCSD(T)": 209.9}, "agreement": "They agree on its sign, and span 29 kJ/mol, or 13% of ωB97M-V's.", "the_same_in_plane_waves": {"rev-vdW-DF2": 174.4, "r²SCAN+rVV10": 194.1, "optB88-vdW": 167.3, "RPBE": 177.5}, "PBE0-D3(BJ)_entropy_at_298_K_and_1_bar_J_per_mol_K": -3}, "in_PBE0-D3(BJ)": {"imaginary_wavenumber_cm⁻¹": 416, "breaking": [{"bond": "C–H", "length_Å": 1.929, "PBE0_order": 0.18}, {"bond": "Al–C", "length_Å": 2.287, "PBE0_order": 0.26}], "forming": [{"bond": "Al–H", "length_Å": 1.642, "PBE0_order": 0.58}], "atoms_Å": "Al 0.000 0.000 0.000; C 0.281 -1.642 -1.888; H 1.176 -2.239 -2.011; H 0.563 -1.542 0.018; H -0.617 -2.177 -1.608; C 0.214 -0.354 -2.369; C 1.280 0.440 -2.903; H 2.262 0.065 -3.149; C 0.858 1.742 -2.961; H 1.439 2.583 -3.306; C -0.457 1.822 -2.424; H -1.040 2.727 -2.335; C -0.875 0.559 -2.038; H -1.891 0.268 -1.805; Cl 1.587 1.316 0.402; Cl -1.776 0.079 1.149"}}, "ceiling_on_the_forward_rate_at_300_°C": {"log10_per_s_in_100_Pa_of_N2": {"ωB97M-V": -7.4, "PBE0-D3(BJ)": -6.3, "r²SCAN-D4": -4.7, "ωB97M(2)": -7.0, "CCSD(T)": -6.3}, "in_ωB97M-V": {"at_high_pressure": {"log10_per_s": -7.4, "Arrhenius_energy_kJ_per_mol": 226, "log10_of_the_prefactor_per_s": 13.2}, "log10_of_the_share_of_10_Pa_of_this_reactant_that_this_step_alone_would_split_at_equilibrium": -3.2}}}, {"reaction": "Al(MeCp)Cl2 → AlCl2 + MeCp", "how": "a ligand leaves the metal", "products_less_the_molecule": {"enthalpy_at_298_K_kJ_per_mol": {"ωB97M-V": 343.3, "PBE0-D3(BJ)": 326.0, "r²SCAN-D4": 313.6, "ωB97M(2)": 338.7, "CCSD(T)": 332.2}, "agreement": "They agree on its sign, and span 30 kJ/mol, or 9% of ωB97M-V's.", "the_same_in_plane_waves": {"rev-vdW-DF2": 299.9, "r²SCAN+rVV10": 315.9, "optB88-vdW": 294.5, "RPBE": 258.2}, "PBE0-D3(BJ)_entropy_at_298_K_and_1_bar_J_per_mol_K": 195}, "ceiling_on_the_forward_rate_at_300_°C": {"log10_per_s_in_100_Pa_of_N2": {"ωB97M-V": -11.3, "PBE0-D3(BJ)": -9.7, "r²SCAN-D4": -8.6, "ωB97M(2)": -10.9, "CCSD(T)": -10.3}, "in_ωB97M-V": {"at_high_pressure": {"log10_per_s": -11.3, "Arrhenius_energy_kJ_per_mol": 341, "log10_of_the_prefactor_per_s": 19.8}, "log10_of_the_share_of_10_Pa_of_this_reactant_that_this_step_alone_would_split_at_equilibrium": -8.5}}}, {"reaction": "Al(MeCp)Cl2 → Al(MeCp)Cl + Cl", "how": "a ligand leaves the metal", "products_less_the_molecule": {"enthalpy_at_298_K_kJ_per_mol": {"ωB97M-V": 482.2, "PBE0-D3(BJ)": 463.6, "r²SCAN-D4": 465.7, "ωB97M(2)": 473.1, "CCSD(T)": 469.8}, "agreement": "They agree on its sign, and span 19 kJ/mol, or 4% of ωB97M-V's.", "the_same_in_plane_waves": {"rev-vdW-DF2": 452.4, "r²SCAN+rVV10": 466.1, "optB88-vdW": 450.4, "RPBE": 424.8}, "spin–orbit_shift_within_those_kJ_per_mol (only degenerate radicals' and atoms' first-order lowering)": -3.7, "PBE0-D3(BJ)_entropy_at_298_K_and_1_bar_J_per_mol_K": 138}, "ceiling_on_the_forward_rate_at_300_°C": {"log10_per_s_in_100_Pa_of_N2": {"ωB97M-V": -26.9, "PBE0-D3(BJ)": -25.2, "r²SCAN-D4": -25.4, "ωB97M(2)": -26.1, "CCSD(T)": -25.8}, "in_ωB97M-V": {"at_high_pressure": {"log10_per_s": -26.9, "Arrhenius_energy_kJ_per_mol": 481, "log10_of_the_prefactor_per_s": 16.9}, "log10_of_the_share_of_10_Pa_of_this_reactant_that_this_step_alone_would_split_at_equilibrium": -16.4}}}], "these_channels_together": {"conditions": "10 Pa of the vapour in 100 Pa of N2. In ωB97M-V at 300 °C the fastest is Al(MeCp)Cl2 → AlHCl2 + cyclo[C(CH2)CHCHCHCH], which has only a ceiling. It's for single molecules, with no oligomer counted.", "fastest_of_them_at_300_°C": "the same in every method", "log10_of_the_ceiling_on_the_forward_rate_per_s": {"100 °C": {"ωB97M-V": -18.4, "PBE0-D3(BJ)": -16.7, "r²SCAN-D4": -14.3, "ωB97M(2)": -17.7, "CCSD(T)": -16.6}, "200 °C": {"ωB97M-V": -11.7, "PBE0-D3(BJ)": -10.4, "r²SCAN-D4": -8.5, "ωB97M(2)": -11.2, "CCSD(T)": -10.4}, "300 °C": {"ωB97M-V": -7.4, "PBE0-D3(BJ)": -6.3, "r²SCAN-D4": -4.7, "ωB97M(2)": -7.0, "CCSD(T)": -6.3}, "400 °C": {"ωB97M-V": -4.3, "PBE0-D3(BJ)": -3.4, "r²SCAN-D4": -2.1, "ωB97M(2)": -4.0, "CCSD(T)": -3.4}}, "spread_across_methods_in_powers_of_ten": {"100 °C": 4.1, "200 °C": 3.2, "300 °C": 2.7, "400 °C": 2.3}, "°C_at_which_the_ceiling_on_the_forward_rate_reaches_0.01_per_s": {"ωB97M-V": 500, "PBE0-D3(BJ)": 460, "r²SCAN-D4": 405, "ωB97M(2)": 485, "CCSD(T)": 460}, "°C_at_which_Al(MeCp)Cl2 → AlHCl2 + cyclo[C(CH2)CHCHCHCH]_alone_would_split_1%_of_10_Pa_of_its_reactant_at_equilibrium": {"ωB97M-V": 380, "PBE0-D3(BJ)": 415, "r²SCAN-D4": 380, "ωB97M(2)": 360, "CCSD(T)": 320}}, "species": [{"species": "Al(MeCp)Cl2", "spin_in_ωB97M-V": "singlet", "in_PBE0-D3(BJ)": {"ligands": [{"ligand": "MeCp", "count": 1, "distances_Å": {"Al–C": [2.197, 2.198, 2.213, 2.214, 2.239]}, "summed_bond_order": 1.08, "intrinsic_charge_e": -0.3}, {"ligand": "Cl", "count": 2, "distances_Å": {"Al–Cl": [2.121]}, "summed_bond_order": 0.88, "intrinsic_charge_e": -0.4}], "centre's_charge_e": {"intrinsic": 1.1, "Bader": 2.42}, "dipole_moment_D": 4.25, "highest_filled_level_eV": -7.27, "orbital_gap_eV": 6.41, "zero_point_energy_kJ_per_mol": 303.1, "entropy_at_298_K_J_per_mol_K": 415, "atoms_Å": "Al 0.000 0.000 0.000; C -0.315 -3.026 -1.331; H -0.371 -3.570 -2.277; H 0.529 -3.418 -0.765; H -1.223 -3.234 -0.766; C -0.162 -1.569 -1.589; C 1.058 -0.859 -1.724; H 2.044 -1.291 -1.640; C 0.762 0.503 -2.016; H 1.482 1.297 -2.134; C -0.636 0.649 -2.019; H -1.175 1.575 -2.136; C -1.208 -0.622 -1.726; H -2.263 -0.840 -1.647; Cl 0.159 1.909 0.909; Cl -0.106 -1.382 1.607"}}, {"species": "AlCl2", "spin_in_ωB97M-V": "doublet", "in_PBE0-D3(BJ)": {"ligands": [{"ligand": "Cl", "count": 2, "distances_Å": {"Al–Cl": [2.101]}, "summed_bond_order": 1.0, "intrinsic_charge_e": -0.36}], "centre's_charge_e": {"intrinsic": 0.72, "Bader": 1.63}, "atoms_Å": "Al 0.000 0.000 0.000; Cl 0.982 0.994 1.569; Cl 0.280 -2.070 -0.223"}}, {"species": "MeCp", "spin_in_ωB97M-V": "doublet", "in_PBE0-D3(BJ)": {"bond_lengths_Å": {"C–H": [1.08, 1.09], "C–C": [1.35, 1.38, 1.41, 1.45, 1.46, 1.48]}, "atoms_Å": "C 0.000 0.000 0.000; H 0.446 0.921 -0.373; H -1.075 0.029 -0.204; H 0.399 -0.838 -0.580; C 0.255 -0.192 1.443; C 0.974 0.672 2.300; H 1.438 1.600 2.006; C 0.967 0.113 3.557; H 1.430 0.522 4.445; C 0.223 -1.146 3.503; H 0.053 -1.803 4.343; C -0.203 -1.323 2.229; H -0.781 -2.150 1.843"}}, {"species": "Al(MeCp)Cl", "spin_in_ωB97M-V": "doublet", "in_PBE0-D3(BJ)": {"ligands": [{"ligand": "MeCp", "count": 1, "distances_Å": {"Al–C": [2.219, 2.228, 2.228, 2.335, 2.335]}, "summed_bond_order": 1.14, "intrinsic_charge_e": -0.29}, {"ligand": "Cl", "count": 1, "distances_Å": {"Al–Cl": [2.166]}, "summed_bond_order": 0.9, "intrinsic_charge_e": -0.41}], "centre's_charge_e": {"intrinsic": 0.71, "Bader": 1.64}, "atoms_Å": "Al 0.000 0.000 0.000; C 2.599 -1.829 -0.733; H 2.118 -2.201 -1.637; H 3.288 -2.598 -0.373; H 3.185 -0.951 -1.005; C 1.597 -1.506 0.320; C 1.716 -0.512 1.325; H 2.554 0.159 1.441; C 0.583 -0.595 2.181; H 0.377 0.054 3.017; C -0.260 -1.596 1.685; H -1.234 -1.857 2.069; C 0.343 -2.140 0.517; H -0.056 -2.935 -0.095; Cl 0.494 0.587 -2.026"}}, {"species": "Cl", "spin_in_ωB97M-V": "doublet"}, {"species": "AlHCl2", "spin_in_ωB97M-V": "singlet", "in_PBE0-D3(BJ)": {"ligands": [{"ligand": "Cl", "count": 2, "distances_Å": {"Al–Cl": [2.081]}, "summed_bond_order": 0.97, "intrinsic_charge_e": -0.36}, {"ligand": "H", "count": 1, "distances_Å": {"Al–H": [1.561]}, "summed_bond_order": 0.88, "intrinsic_charge_e": -0.23}], "centre's_charge_e": {"intrinsic": 0.96, "Bader": 2.33}, "atoms_Å": "Al 0.000 0.000 0.000; Cl 1.600 0.679 -1.145; Cl 0.069 -1.948 0.728; H -1.218 0.928 0.305"}}, {"species": "cyclo[C(CH2)CHCHCHCH]", "spin_in_ωB97M-V": "singlet", "in_PBE0-D3(BJ)": {"bond_lengths_Å": {"C–H": [1.08], "C–C": [1.34, 1.35, 1.47]}, "atoms_Å": "C 0.000 0.000 0.000; H 0.631 -0.708 0.524; H 0.177 0.136 -1.060; C -0.958 0.679 0.636; C -1.875 1.660 0.051; H -1.878 1.952 -0.988; C -2.681 2.106 1.033; H -3.470 2.838 0.933; C -2.323 1.437 2.288; H -2.811 1.609 3.237; C -1.302 0.590 2.058; H -0.804 -0.052 2.769"}}], "relaxed_again_in_plane_waves": {"method": "From the same search, relaxed in rev-vdW-DF2 with the spin held, and with vibrations by finite differences. Its entropy is harmonic, at 1 bar, with softer modes raised to 50 cm⁻¹.", "species": [{"species": "Al(MeCp)Cl2", "in_rev-vdW-DF2": {"spin": "singlet", "entropy_at_298_K_J_per_mol_K": 421, "wavenumbers_cm⁻¹_(imaginary_as_negative)": "8 103 119 143 164 172 253 281 324 330 510 524 606 616 627 790 793 838 850 882 931 967 1016 1020 1034 1068 1220 1221 1329 1370 1378 1385 1433 1445 1476 2946 3008 3038 3132 3134 3149 3161"}}]}, "run_times": ["search over shapes, conformers and spins, with the learned potential OrbMol-v2, 6 runs (3 to 16 atoms): 11 to 111 s each on 4 vCPUs (AMD EPYC, Intel Xeon).", "rev-vdW-DF2 relaxations and vibrations in plane waves, in the DFT code (16 atoms): 1,210 s on 8 vCPUs (AMD EPYC).", "single points in four functionals in plane waves, in the DFT code, 9 runs (1 to 16 atoms): 64 to 276 s each on 8 vCPUs (AMD EPYC).", "PBE0-D3(BJ) relaxations and vibrations, in the DFT code, 2 runs (15 to 16 atoms): 137 to 179 s each on 8 vCPUs (AMD EPYC).", "single points in four functionals, with PBE0's charges and bond orders, in the DFT code, 3 runs (15 to 16 atoms): 81 to 113 s each on 8 vCPUs (AMD EPYC).", "survey of the ways to fall apart, with the learned potential OrbMol-v2 (16 atoms): 84 s on 4 vCPUs (AMD EPYC).", "CCSD(T) in a triple-zeta basis, and MP2 in a quadruple-zeta one, in the DFT code, 5 runs (12 to 16 atoms): 19 to 1,075 s each on 16 vCPUs (AMD EPYC).", "PBE0-D3(BJ) relaxations and vibrations, in the DFT code, 5 runs (1 to 13 atoms): 5 to 83 s each on 4 vCPUs (AMD EPYC).", "single points in four functionals, with PBE0's charges and bond orders, in the DFT code, 5 runs (1 to 13 atoms): 4 to 61 s each on 4 vCPUs (AMD EPYC).", "CCSD(T) in a triple-zeta basis, and MP2 in a quadruple-zeta one, in the DFT code, 3 runs (1 to 4 atoms): 3 to 10 s each on 4 vCPUs (AMD EPYC).", "search for a saddle point, with the learned potential OrbMol-v2 (16 atoms): 176 s on 4 vCPUs (AMD EPYC).", "PBE0-D3(BJ) saddle search and vibrations, in the DFT code (16 atoms): 471 s on 8 vCPUs (AMD EPYC)."]}